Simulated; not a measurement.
{"formula": "AgPt2S4", "space_group": "Fd-3m", "property": "plasma frequency and Fermi velocity", "method": {"name": "r²SCAN", "program": "The DFT code and BoltzTraP2 26.3.1", "known_error": "In our tests on 28 metals, its plasma frequencies missed the measured ones by 13% in the median and were mostly too high, most of all in the magnets Fe and FeSn, at 1.7 and 2.6 times the measured."}, "notes": ["BoltzTraP2 interpolated the bands from 35 irreducible k-points. The sums over the Fermi surface are at 300 K, without spin–orbit coupling. The plasma frequency is Drude's, unscreened. All electrons are taken to have one mean free path λ, which isn't calculated. Correlations that make electrons heavier are left out."], "caution": "The crystal's structure or ground state is in some doubt; see the notes after the results.", "structure": {"origin_choice": 2, "cell": {"a": 10.268}, "sites": [["Ag", "8a", 0.125, 0.125, 0.125], ["Pt", "16d", 0.5, 0.5, 0.5], ["S", "32e", 0.2655, 0.2655, 0.2655]], "relaxed_in": "r²SCAN", "starting_structure": "a calculated one from the Alexandria database"}, "values": {"plasma_frequency_eV": 3.1, "rms_fermi_velocity_1e5_m_per_s": 3.27, "resistivity_times_mean_free_path_1e-16_ohm_m2": 17.9}, "ground_state": {"method": "r²SCAN", "program": "dft", "energy_above_hull_meV_per_atom": 57, "magnetic_order": "none"}, "notes_on_the_results": {"notes": ["On their own k-mesh, these sums have 0.66 states per eV and atom at the Fermi level.", "The remaining notes are on the crystal's structure and ground state.", "The crystal lies 57 meV per atom above another structure of this formula, one built by analogy with a form of CuPt₂S₄, in space group P2/m."]}, "run_times": {"this_property": ["r²SCAN single point with band energies, 2 runs (14 atoms, 6×6×6 k-mesh): 25 s (bands at 20 k-points) and 32 s (bands at 35 k-points) on 4 vCPUs (Intel Xeon).", "r²SCAN single point with band energies (14 atoms, 6×6×6 k-mesh, bands at 320 k-points): 29 s on 16 vCPUs (Intel Xeon).", "BoltzTraP2, band interpolation and Boltzmann transport, 2 runs (14 atoms, 6 bands): 5 s (35 irreducible k-points) and 6 s (20 irreducible k-points) on 4 vCPUs (Intel Xeon).", "Together these used 12 vCPU-minutes."]}}